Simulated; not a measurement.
{"formula": "BaIn2Al", "space_group": "Cmcm", "property": "relaxed structure and formation energy", "method": {"name": "r²SCAN", "program": "dft", "known_error": "On alloys and other crystals with few anions or none in our tests, it missed measured formation enthalpies by 0.05 eV per atom and volumes by 1.5% on average. Its competing phases and elements may have used any of our builds. Put on one zero, their energies agreed within 0.13 meV per atom in nine of ten, but about one magnetic run in fifty ended in another state."}, "notes": ["A learned potential took the relaxation's first steps, and DFT finished it. No distortion of lower symmetry was looked for, except any that an order of spins or orbitals brings, so the crystal may be unstable against one.", "The hull is built from a list of measured and predicted phases of these elements, in the same method. Most of those were relaxed by a learned potential and then loosely by DFT, which in a few left the potential's cell as it was.", "The states at the Fermi level are averaged over about 0.1 eV.", "The formation energy is relative to bcc Ba, tetragonal In and fcc Al.", "Our list of phases has no other structure of this formula, so none was compared."], "structure": {"cell": {"a": 4.572, "b": 13.208, "c": 7.855}, "sites": [["Ba", "4c", 0, 0.0597, 0.25], ["In", "8f", 0, 0.3472, 0.0554], ["Al", "4c", 0, 0.7796, 0.25]], "relaxed_in": "r²SCAN", "before_relaxation": {"source": "a calculated one from the Alexandria database", "space_group": "Cmcm", "cell": {"a": 4.603, "b": 13.08, "c": 7.994}, "sites": [["Ba", "4c", 0, 0.061, 0.25], ["In", "8f", 0, 0.3502, 0.0547], ["Al", "4c", 0, 0.7789, 0.25]]}}, "values": {"formation_energy_eV_per_atom": -0.394, "energy_above_hull_meV_per_atom": 99, "cohesive_energy_eV_per_atom": 3.0, "band_gap_eV": 0.0, "states_at_fermi_level_per_eV_per_atom": 0.32, "unenhanced_sommerfeld_coefficient_mJ_per_K2_per_mol_of_atoms": 0.75, "density_g_per_cm3": 5.52, "volume_Å3_per_atom": 29.64, "magnetic_order": "none", "dimensions_of_bonding": 3, "is_polar": false, "nearest_neighbours_Å": {"In–Al": 2.89, "Ba–In": 3.53}, "neighbours": {"Ba": "10 In (4 at 3.53, 4 at 3.93 and 2 at 4.09 Å), 3 Al at 3.70 Å and 2 Ba at 4.23 Å", "In": "3 Al (2 at 2.89 and 1 at 2.93 Å), 3 In (1 at 3.06 and 2 at 3.55 Å) and 4 Ba (2 at 3.53 and 2 at 3.93 Å)", "Al": "6 In (4 at 2.89 and 2 at 2.93 Å) and 3 Ba at 3.70 Å"}, "lowest_mixture_of_other_formulas": [{"formula": "BaIn2", "space_group": "Imma", "share_of_atoms": 0.375, "formation_energy_eV_per_atom": -0.655, "structure_is_from": "the Materials Project"}, {"formula": "BaAl4", "space_group": "I4/mmm", "share_of_atoms": 0.312, "formation_energy_eV_per_atom": -0.28, "structure_is_from": "the Materials Project"}, {"formula": "BaIn4", "space_group": "I4/mmm", "share_of_atoms": 0.312, "formation_energy_eV_per_atom": -0.513, "structure_is_from": "the Materials Project"}], "energy_above_that_mixture_meV_per_atom": 99}, "notes_on_the_results": {"notes": ["No moments survive from a start with parallel spins."]}, "run_times": {"relaxation_and_ground_state": ["The learned potential PET-MAD, first guess at the structure, which DFT may not use (8 atoms): 8 s on 4 vCPUs (Intel Xeon).", "r²SCAN single point, 4 runs (8 atoms): from 11 s (144 k-points, light settings) to 21 s (144 k-points, spin-polarised, light settings) on 4 vCPUs (Intel Xeon), summing to 66 s.", "r²SCAN relaxation (8 atoms, 162 k-points, 5 steps): 10 s on 16 vCPUs (Intel Xeon).", "r²SCAN single point with band energies (8 atoms, 192 k-points, bands at 190 k-points): 10 s on 16 vCPUs (Intel Xeon).", "Together these used 10 vCPU-minutes."]}}